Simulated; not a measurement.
{"formula": "V3MoFe2", "space_group": "Cmmm", "property": "magnetic ground state among collinear orders", "method": {"name": "r²SCAN", "program": "dft", "known_error": "On metals of V to Ni other than oxides and halides in our tests, it told rightly whether a magnet has a net moment or is an antiferromagnet in 82 of 96, made strong magnets' net moments 14% too large on average, and gave moments to 13 of 22 that have no magnetic order. Its competing phases and elements may have used any of our builds. Put on one zero, their energies agreed within 0.13 meV per atom in nine of ten, but about one magnetic run in fifty ended in another state."}, "notes": ["The moments are spins alone, and a site's is that within a sphere whose radius is about 0.4 of its atom's shortest bond.", "A label such as V1 counts that element's sites, in the structure's order.", "The polarisation is averaged over about 0.1 eV.", "Moments that are too large can reverse the polarisation's sign, as they do in iron.", "r²SCAN puts the magnetic metals Cr, Fe and Co too low in energy beside many of their compounds, so one that has been made can seem unstable, most of all where that element is among its competing phases.", "In our tests r²SCAN made most magnetic metals' net moments too large, a few by over half. A weak moment can be several times too large, and even a large one may not be real."], "caution": "Some of these results are doubtful; see the notes after them.", "values": {"magnetic_order": "ferrimagnetic", "kind_of_order_is_decided_in_this_method": true, "net_moment_μB_per_formula_unit": 1.39, "magnetisation_T": 0.2, "site_moments_μB": {"V1": -1.13, "V2": -1.07, "Mo": 0.51, "Fe1": 2.48, "Fe2": 2.41, "Fe3": 2.47}, "spin_polarisation_at_fermi_level_percent": 22, "list_of_orders": [{"order": "the ground state's order (spins opposed in all of the Fe2–V2 pairs at 2.55 Å, all of the Fe3–V1 pairs at 2.56 Å, all of the Fe2–V1 pairs at 2.56 Å, all of the Fe3–V2 pairs at 2.57 Å and all of the Fe1–V2 pairs at 2.58 Å)", "energy_meV_per_magnetic_atom": 0}, {"order": "spins opposed in all of the Fe2–V2 pairs at 2.55 Å, all of the Fe3–V1 pairs at 2.56 Å, all of the Fe2–V1 pairs at 2.56 Å, 2/3 of the Fe3–V2 pairs at 2.57 Å and all of the Fe1–V2 pairs at 2.58 Å (0.6 to 1.2 μB on V)", "energy_meV_per_magnetic_atom": 53}, {"order": "spins opposed in none of the Fe2–V2 pairs at 2.55 Å, all of the Fe3–V1 pairs at 2.56 Å, none of the Fe2–V1 pairs at 2.56 Å, all of the Fe3–V2 pairs at 2.57 Å and all of the Fe1–V2 pairs at 2.58 Å", "energy_meV_per_magnetic_atom": 76}]}, "structure": {"cell": {"a": 4.231, "b": 12.687, "c": 5.922}, "sites": [["V", "4k", 0, 0, 0.2552], ["V", "8n", 0, 0.3345, 0.2543], ["Mo", "4i", 0, 0.1635, 0], ["Fe", "2b", 0.5, 0, 0], ["Fe", "2c", 0.5, 0, 0.5], ["Fe", "4j", 0, 0.1665, 0.5]], "relaxed_in": "r²SCAN", "starting_structure": "a calculated one from the Alexandria database"}, "ground_state": {"method": "r²SCAN", "program": "dft", "energy_above_hull_meV_per_atom": 46}, "notes_on_the_results": {"notes": ["By their coarse meshes of k-points, the list's energies can be several meV off.", "Spins are opposed in all of the Fe2–V2 pairs at 2.55 Å and in all of the Fe3–V1 pairs at 2.56 Å.", "This is the lowest state found from 78 collinear starts. The list's distances and energies, per V or Fe atom, are from rougher runs with fewer k-points, on the structure relaxed from parallel spins. Some spins of a parallel start turned over by themselves, so there is no relaxed parallel state to compare with. The list leaves out further states, from +92 up."]}}